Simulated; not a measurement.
{"formula": "ZnSiF6", "space_group": "R-3", "property": "large polarons", "method": {"name": "r²SCAN, by Fröhlich's model and Feynman's solution of it, from the band masses, the Born charges and the vibrations at Γ", "program": "dft", "known_error": "In our tests on six simple semiconductors and halides, the electrons' coupling lay within 20% of the value that follows from measurements in five (listed by Devreese, arXiv:cond-mat/0004497) and was half of it in CuCl (whose measured phonon we took from memory), and holes, edges of d or f bands and compounds of Pb, Bi or Po weren't tested."}, "notes": ["Masses are in electron masses, at the polar phonons' energy from each band edge, and α is the Fröhlich coupling. The model leaves out short-range forces, which can trap a carrier whatever its α.", "Here k is in the reciprocal vectors of the cell that is given.", "The remaining notes are on the crystal's structure and ground state.", "The gap of a halide in r²SCAN is typically 25 to 35% too narrow, by our tests."], "values": {"electron_frohlich_coupling": 3.5, "electron_polaron_binding_meV": 227, "electron_polaron_mass_m_e": 1.3, "hole_frohlich_coupling": 10.4, "hole_polaron_binding_meV": null, "hole_polaron_mass_m_e": null, "mean_longitudinal_polar_phonon_meV": 62}, "structure": {"cell": {"a": 4.873, "c": 12.89}, "sites": [["Zn", "3a", 0, 0, 0], ["Si", "3b", 0, 0, 0.5], ["F", "18f", 0.0342, 0.4015, 0.2424]], "relaxed_in": "r²SCAN", "starting_structure": "a calculated one, made by putting other elements into a structure from the Materials Project or the Crystallography Open Database and relaxing it with the learned potential PET-OMat"}, "ground_state": {"method": "r²SCAN", "program": "dft", "energy_above_hull_meV_per_atom": 0, "magnetic_order": "none"}, "notes_on_the_results": {"notes": ["ε∞ is 2.09 and ε₀ is 5.61, and 1/ε∞ − 1/ε₀, as a mean over directions, is 0.299. The longitudinal polar modes that screen most lie between 29 and 105 meV. One mean stands for them only roughly.", "Electrons, at Γ: the conductivity mass is 0.58, and α uses ⟨√m⟩² = 0.57. Summed over the polar modes, α is 3.50, and with a mean phonon of 62 meV the length √(ħ/2mω) is 10.4 Å. The polaron is bound by 227 meV, and its mass is 1.3.", "Holes, at the zone-boundary point k = (0, 0.5, 1): the conductivity mass is 5.0, and α uses ⟨√m⟩² = 5.1. Summed over the polar modes, α is 10.42, and with a mean phonon of 62 meV the length √(ħ/2mω) is 3.5 Å. The polaron is bound by 888 meV, and its mass is 1000. With the band's anisotropy, the coupling adds to the polaron's mass, to first order, as α = 13.75 would in a round band. By direction and band, the masses run from about 2.0 to 19 or more, so one mass stands for them only roughly. The polaron's binding and mass count as no value, since so strongly coupled a carrier may well trap itself and hop, which a large polaron's model doesn't describe. Many carriers would lie further from the edge than the band was followed, so the conductivity mass and the polaron's mass are rough.", "Each band within 0.12 eV of an edge is calculated out to 0.4 Å⁻¹ from it, and interpolated smoothly between the calculated directions. The conductivity mass is from the carriers' mean squared speed in those bands, by Boltzmann's weights. Their kT is set to two fifths of the phonons' energy, so that a parabolic band's current would be carried at that energy.", "For the coupling and the range of masses, a band is taken as a parabola in each direction, which understates α and the polaron's mass where it flattens further out. Where it doesn't reach the phonons' energy, the parabola is fitted where it comes nearest to that, and is rough. In the coupling, a split-off band counts by its Boltzmann factor at 300 K, or is left out if it's over 0.04 eV away and flat in some direction. A polaron's mass is the conductivity mass times the factor that Feynman's whole solution gives for the ellipsoid that best fits its band."]}, "run_times": {"this_property": ["r²SCAN DFPT Γ-point phonons, permittivity and Born charges with their ground state (8 atoms, 100 k-points, further k-points of its own for the field's response): 12 s on 16 vCPUs (AMD EPYC).", "r²SCAN single point with band energies, 2 runs (8 atoms, 100 k-points): 8 s (bands at 77 k-points) and 11 s (bands at 189 k-points) on 4 vCPUs (AMD EPYC).", "Together these used 4.5 vCPU-minutes."]}}